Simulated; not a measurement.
{"material": "amorphous SiO₂/largely crystalline HfO₂ with an oxide layer of 75% Nb and 25% La", "family": "dipole layers between amorphous silica and largely crystalline hafnia", "design": {"dopant": "Nb", "codopant": "La", "share": 25}, "added_cations_1e14_per_cm2": {"La": 1.81, "Nb": 5.44}, "method": "Learned potentials made this structure. NEP89 quenched the two films, and PET-MAD relaxed them, and then, with every mass set to 25 u, melted the middle of the stack at 5000 K, held it at 3200 K for 4.5 ps, cooled it to 1400 K in 9 ps and then to 100 K, and relaxed it. r²SCAN at 500 eV (PAW, Γ point, dipole correction) then relaxed it for up to 12 steps, towards 0.12 eV/Å. Atoms tagged 0 stayed where the potentials put them, and those tagged 2 moved as one body. The undoped stacks' and crystalline oxides' values were calculated beforehand in the DFT code, with the same PAW files. A threshold shift is the vacuum step of a blank, which is the same stack with a layer of HfO₂, less this stack's.", "check_against_measurements": "This method missed its check: for six elements, differences between mean shifts were 0.32 V off, where 0.25 was allowed and predicting no change gives 0.44. That supports a large change's direction, and not its size. The other quantities are unchecked. No measured shift was compared for Nb.", "limits": "There is no silicon channel, gate metal or fixed charge, and the layer was put at the interface by hand. The potentials have no explicit long-range electrostatics. PET-MAD's energies favour large dipoles more than r²SCAN's do, so it probably exaggerates differences between layers. The slab's free faces can set its gap. The melt's height is fixed by an assumed volume for each oxide, which the added thickness mostly repeats.", "note": "This is one small glass. Its step scatters from glass to glass by 0.6 to 1.2 V, depending on the layer, so only the mean of many is a prediction. A state's shares are as the DFT code divides it among the atoms, and another division would give other shares.", "zero_of_the_shifts": "The blank only adds HfO₂ to HfO₂, which should shift nothing, yet its vacuum step lies 0.26 ± 0.05 V from that of the stack with no layer, for an unknown cause. So the zero of these shifts is unsure by about that much, and those from the blank were mostly more negative than the measured ones. This layer's mean shift is negative from the blank and positive from the stack with no layer, so the calculation doesn't show which way it moves a threshold.", "threshold_shift_of_all_cells_V": {"mean": -0.256, "standard_error": 0.071, "cells": 127, "mean_from_the_stack_with_no_layer": 0.009}, "r2SCAN": {"vacuum_step_hafnia_less_silica_eV": -2.049, "slab_gap_eV": 2.825, "highest_filled_state_shares": {"Si": 0.03, "O": 0.96, "Hf": 0.0, "La": 0.0, "Nb": 0.01}, "lowest_empty_state_shares": {"Si": 0.0, "O": 0.33, "Hf": 0.05, "La": 0.01, "Nb": 0.6}, "threshold_shift_V": 0.216, "largest_force_left_eV_per_angstrom": 0.095, "dopants": {"La": {"effective_coordination_number": 7.03, "oxygen_bond_angstrom": 2.515, "share_of_its_oxygens_on_Si": 0.36, "share_of_its_oxygens_on_Hf": 0.57}, "Nb": {"effective_coordination_number": 4.52, "oxygen_bond_angstrom": 1.898, "share_of_its_oxygens_on_Si": 0.41, "share_of_its_oxygens_on_Hf": 0.41}}, "Si_O_Si_bridges": 41, "oxygens_on_one_Si": 15, "O_O_bonds": 0}, "structure_from_the_learned_potentials": {"cell_angstrom": [10.5, 10.5, 30.0], "elements": "Si O O O O Si O Si O O O O O O O O Si O O O O Si Si O Si Si Si Si O O O O O O O O O Si O O O Si Si O O O Si O Si Si Si Si O O Si O O O O O O O Si Si O O Si Si O Si O O Hf O O O Hf O O Hf O Hf Hf Hf O O O Hf Hf Hf O O O O O O O O O O O Hf O Hf Hf O O O Hf Hf O Hf O Hf O O O O O Hf Hf O O O O O Hf O O O O Hf Hf O Hf O O O O O O O Hf Hf O O O O La O O Nb O O O O O O O Nb La Nb Nb Nb O O O O Nb O", "tags": "11111001100110100000000001110111011111111100100110011011011010110000000121211111112121121212121212212222112111111121222221222111221221112222122211111111111111111111111111", "positions_angstrom": [[0.054, 9.179, 10.887], [6.672, 4.269, 11.94], [0.33, 1.011, 14.106], [0.738, 7.768, 10.487], [3.993, 10.468, 10.545], [8.188, 0.898, 6.968], [1.486, 5.811, 5.319], [4.024, 0.413, 12.099], [3.008, 7.028, 11.876], [5.612, 6.841, 7.315], [10.018, 4.666, 8.578], [8.18, 3.164, 10.115], [9.023, 4.473, 13.348], [2.063, 1.444, 7.939], [9.029, 9.202, 10.335], [3.98, 1.221, 5.99], [5.26, 0.381, 6.561], [0.76, 6.857, 7.634], [5.217, 0.581, 8.162], [10.128, 4.132, 6.072], [8.543, 2.496, 7.294], [6.962, 6.324, 8.114], [1.515, 7.2, 6.228], [6.756, 0.891, 6.156], [4.861, 9.972, 9.27], [1.708, 6.612, 11.003], [9.636, 2.566, 10.659], [9.284, 1.128, 13.442], [9.312, 0.175, 5.994], [2.648, 0.12, 12.946], [8.732, 5.626, 10.947], [1.325, 7.644, 14.122], [3.102, 7.544, 6.442], [10.497, 9.229, 12.512], [4.261, 2.022, 12.132], [5.267, 10.169, 12.888], [6.304, 9.446, 9.894], [8.092, 4.814, 17.295], [1.094, 10.284, 10.253], [10.428, 1.827, 9.41], [6.621, 5.407, 9.448], [3.971, 3.014, 13.392], [1.259, 4.335, 6.032], [4.125, 8.691, 8.577], [1.881, 5.648, 9.744], [7.865, 5.227, 7.248], [2.407, 1.551, 6.309], [0.996, 5.702, 12.173], [9.825, 5.266, 12.142], [0.943, 5.465, 8.455], [9.067, 4.085, 7.327], [7.797, 9.165, 9.284], [8.272, 2.184, 14.183], [0.387, 9.993, 7.858], [10.286, 7.997, 13.587], [7.332, 3.386, 17.066], [1.448, 0.438, 5.613], [9.385, 1.422, 11.844], [3.589, 4.538, 13.012], [7.754, 7.709, 8.547], [10.395, 3.781, 11.371], [8.077, 10.421, 8.313], [7.528, 4.62, 10.567], [1.978, 0.963, 14.202], [0.643, 8.482, 5.675], [5.111, 9.277, 6.236], [0.287, 9.986, 6.235], [4.492, 8.036, 7.12], [2.027, 2.975, 5.575], [0.948, 0.635, 8.859], [1.867, 4.512, 7.535], [9.534, 6.79, 12.912], [8.468, 9.765, 23.143], [1.081, 0.98, 19.083], [4.588, 9.758, 24.629], [6.067, 2.64, 20.807], [10.081, 1.234, 20.517], [8.738, 1.142, 19.049], [0.702, 6.25, 20.014], [2.632, 6.404, 19.162], [2.462, 6.023, 17.166], [5.321, 7.658, 20.586], [0.634, 1.004, 24.24], [4.338, 0.736, 16.85], [7.353, 1.016, 22.859], [8.854, 6.35, 21.057], [7.668, 9.286, 17.152], [5.885, 1.011, 24.253], [6.091, 7.907, 17.257], [3.225, 6.249, 23.148], [3.459, 9.77, 20.99], [1.779, 9.751, 24.667], [5.732, 4.062, 18.788], [4.588, 6.253, 24.63], [3.535, 6.404, 21.012], [1.78, 6.249, 24.667], [1.111, 3.718, 17.617], [7.033, 6.265, 24.681], [1.783, 2.75, 24.666], [0.736, 9.724, 20.855], [4.638, 4.509, 22.665], [0.636, 8.002, 24.244], [4.634, 1.006, 22.668], [0.635, 4.502, 24.243], [2.359, 2.7, 18.932], [6.281, 8.384, 15.106], [4.591, 2.761, 24.622], [9.463, 8.435, 14.925], [7.284, 2.743, 19.12], [10.03, 7.921, 20.578], [6.111, 5.951, 20.89], [4.93, 0.964, 20.536], [2.027, 8.397, 18.698], [9.873, 4.613, 20.511], [9.881, 1.016, 22.656], [3.46, 2.55, 20.856], [9.885, 8.01, 22.66], [4.638, 8.001, 22.671], [9.838, 9.765, 24.614], [5.884, 4.511, 24.255], [8.471, 6.265, 23.148], [4.517, 7.124, 18.701], [7.356, 8.013, 22.863], [7.034, 2.762, 24.675], [7.03, 9.762, 24.672], [8.733, 9.785, 21.008], [4.87, 4.405, 20.544], [6.034, 9.777, 20.72], [2.107, 1.001, 22.852], [9.839, 6.259, 24.622], [8.718, 2.85, 20.955], [8.469, 2.766, 23.144], [3.224, 9.752, 23.15], [3.537, 0.736, 18.901], [7.587, 9.89, 19.294], [0.232, 7.102, 16.896], [9.882, 4.513, 22.659], [2.111, 8.0, 22.858], [7.355, 4.518, 22.864], [2.107, 4.501, 22.853], [0.697, 3.073, 20.316], [9.841, 2.761, 24.616], [5.886, 8.009, 24.257], [3.223, 2.753, 23.145], [5.271, 3.066, 14.347], [6.153, 0.988, 18.711], [2.63, 2.446, 14.146], [5.863, 0.664, 15.569], [5.076, 4.412, 16.482], [8.276, 10.312, 13.659], [3.761, 6.718, 14.869], [2.144, 9.956, 19.644], [9.388, 4.967, 16.36], [3.193, 4.503, 19.28], [7.051, 6.089, 17.217], [0.39, 9.817, 16.811], [2.711, 0.308, 15.57], [6.773, 5.029, 14.914], [1.477, 4.978, 14.813], [9.59, 8.634, 16.821], [2.376, 8.355, 16.153], [2.662, 6.09, 13.571], [7.32, 3.831, 13.708], [6.521, 9.984, 14.306], [8.649, 4.5, 18.861], [3.691, 2.605, 17.235], [6.753, 8.054, 19.136], [4.484, 9.23, 17.094], [0.794, 5.168, 16.499], [9.369, 8.579, 18.86]]}, "structure_after_r2SCAN": {"cell_angstrom": [10.5, 10.5, 30.0], "elements": "Si O O O O Si O Si O O O O O O O O Si O O O O Si Si O Si Si Si Si O O O O O O O O O Si O O O Si Si O O O Si O Si Si Si Si O O Si O O O O O O O Si Si O O Si Si O Si O O Hf O O O Hf O O Hf O Hf Hf Hf O O O Hf Hf Hf O O O O O O O O O O O Hf O Hf Hf O O O Hf Hf O Hf O Hf O O O O O Hf Hf O O O O O Hf O O O O Hf Hf O Hf O O O O O O O Hf Hf O O O O La O O Nb O O O O O O O Nb La Nb Nb Nb O O O O Nb O", "tags": "11111001100110100000000001110111011111111100100110011011011010110000000121211111112121121212121212212222112111111121222221222111221221112222122211111111111111111111111111", "positions_angstrom": [[0.028, 9.204, 10.863], [6.692, 4.297, 11.912], [0.324, 1.16, 14.043], [0.667, 7.782, 10.432], [3.993, 10.532, 10.518], [8.188, 0.898, 6.968], [1.486, 5.811, 5.319], [4.029, 0.564, 12.04], [2.96, 7.189, 11.81], [5.612, 6.841, 7.315], [10.018, 4.666, 8.578], [8.196, 3.207, 10.07], [9.041, 4.506, 13.297], [2.063, 1.444, 7.939], [8.995, 9.234, 10.351], [3.98, 1.221, 5.99], [5.26, 0.381, 6.561], [0.76, 6.857, 7.634], [5.217, 0.581, 8.162], [10.128, 4.132, 6.072], [8.543, 2.496, 7.294], [6.962, 6.324, 8.114], [1.515, 7.2, 6.228], [6.756, 0.891, 6.156], [4.861, 9.972, 9.27], [1.685, 6.674, 10.952], [9.655, 2.619, 10.609], [9.279, 1.238, 13.393], [9.312, 0.175, 5.994], [2.644, 0.278, 12.873], [8.739, 5.662, 10.91], [1.3, 7.725, 14.114], [3.102, 7.544, 6.442], [10.508, 9.273, 12.485], [4.264, 2.175, 12.036], [5.28, 10.369, 12.855], [6.293, 9.438, 9.894], [8.104, 5.119, 17.109], [1.086, 10.3, 10.254], [10.437, 1.846, 9.385], [6.608, 5.42, 9.443], [3.968, 3.181, 13.283], [1.259, 4.335, 6.032], [4.125, 8.691, 8.577], [1.893, 5.676, 9.73], [7.865, 5.227, 7.248], [2.407, 1.551, 6.309], [1.017, 5.761, 12.144], [9.846, 5.307, 12.095], [0.943, 5.465, 8.455], [9.067, 4.085, 7.327], [7.782, 9.167, 9.28], [8.229, 2.252, 14.146], [0.387, 9.993, 7.858], [10.268, 8.047, 13.546], [7.341, 3.686, 16.922], [1.448, 0.438, 5.613], [9.381, 1.503, 11.799], [3.638, 4.718, 12.899], [7.754, 7.709, 8.547], [10.423, 3.838, 11.315], [8.077, 10.421, 8.313], [7.54, 4.648, 10.539], [1.969, 1.159, 14.098], [0.643, 8.482, 5.675], [5.111, 9.277, 6.236], [0.287, 9.986, 6.235], [4.492, 8.036, 7.12], [2.027, 2.975, 5.575], [0.948, 0.635, 8.859], [1.867, 4.512, 7.535], [9.544, 6.827, 12.87], [8.484, 10.114, 22.987], [1.081, 1.3, 18.946], [4.604, 10.108, 24.473], [6.075, 2.99, 20.648], [10.079, 1.569, 20.364], [8.742, 1.48, 18.898], [0.718, 6.571, 19.896], [2.626, 6.716, 19.02], [2.486, 6.296, 17.035], [5.321, 8.004, 20.438], [0.65, 1.353, 24.084], [4.353, 1.042, 16.72], [7.369, 1.366, 22.704], [8.87, 6.687, 20.901], [7.684, 9.579, 17.01], [5.901, 1.36, 24.097], [6.092, 8.2, 17.142], [3.241, 6.598, 22.993], [3.472, 10.112, 20.844], [1.795, 10.1, 24.511], [5.752, 4.427, 18.636], [4.604, 6.602, 24.474], [3.536, 6.766, 20.859], [1.796, 6.598, 24.511], [1.068, 4.051, 17.563], [7.049, 6.614, 24.525], [1.799, 3.099, 24.51], [0.765, 10.044, 20.732], [4.654, 4.858, 22.509], [0.652, 8.351, 24.088], [4.65, 1.356, 22.512], [0.651, 4.851, 24.087], [2.365, 3.024, 18.811], [6.238, 8.598, 15.03], [4.607, 3.11, 24.466], [9.404, 8.472, 14.859], [7.297, 3.078, 18.958], [10.057, 8.242, 20.434], [6.109, 6.31, 20.77], [4.945, 1.308, 20.383], [2.035, 8.712, 18.565], [9.876, 4.943, 20.345], [9.897, 1.365, 22.5], [3.472, 2.885, 20.72], [9.901, 8.359, 22.504], [4.654, 8.35, 22.515], [9.854, 10.114, 24.458], [5.9, 4.86, 24.099], [8.487, 6.614, 22.992], [4.528, 7.417, 18.542], [7.372, 8.362, 22.707], [7.05, 3.112, 24.519], [7.046, 10.112, 24.516], [8.749, 10.142, 20.856], [4.893, 4.751, 20.384], [6.052, 10.134, 20.575], [2.123, 1.351, 22.696], [9.855, 6.609, 24.466], [8.718, 3.198, 20.797], [8.485, 3.115, 22.988], [3.24, 10.102, 22.994], [3.533, 1.067, 18.769], [7.596, 10.227, 19.14], [0.227, 7.326, 16.908], [9.898, 4.862, 22.503], [2.127, 8.349, 22.703], [7.371, 4.867, 22.708], [2.123, 4.85, 22.698], [0.7, 3.395, 20.2], [9.857, 3.11, 24.46], [5.902, 8.358, 24.102], [3.239, 3.102, 22.989], [5.228, 3.22, 14.296], [6.151, 1.331, 18.558], [2.589, 2.645, 13.984], [5.919, 0.901, 15.502], [5.009, 4.759, 16.333], [8.319, 10.395, 13.601], [3.806, 6.894, 14.798], [2.148, 10.281, 19.504], [9.396, 5.236, 16.159], [3.199, 4.822, 19.154], [7.093, 6.412, 17.062], [0.395, 10.037, 16.588], [2.727, 0.562, 15.473], [6.772, 5.222, 14.801], [1.57, 5.111, 14.746], [9.586, 8.864, 16.709], [2.419, 8.611, 16.036], [2.693, 6.244, 13.504], [7.317, 3.936, 13.684], [6.545, 10.199, 14.254], [8.676, 4.829, 18.679], [3.682, 2.919, 17.102], [6.765, 8.384, 19.017], [4.482, 9.546, 17.0], [0.794, 5.437, 16.378], [9.384, 8.922, 18.738]]}, "run_times": ["melt and quench of 2 cells with the learned potential PET-MAD, 64 runs (170 atoms): 2,543 to 5,488 s each on 4 vCPUs (AMD EPYC, Intel Xeon).", "r²SCAN relaxation, 128 runs (170 atoms): 110 to 845 s each on 16 vCPUs (AMD EPYC, Intel Xeon).", "HSE06 single point, 4 runs (170 atoms): 463 to 545 s each on 16 vCPUs (AMD EPYC)."]}